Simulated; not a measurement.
{"formula": "CoRhSb2", "space_group": "Pnnm", "property": "magnetic ordering temperature, exchange couplings and magnons", "method": {"name": "r²SCAN linear response, with a classical Monte Carlo", "program": "The DFT code and UppASD 6.0.2"}, "notes": ["The spins are turned slightly, with all the electrons free to relax, and the energy is mapped on E = −Σ J e·e over pairs of unit vectors, so a positive J favours parallel spins.", "The model leaves out anisotropy, which can hold a collinear order against a small gain.", "The Curie–Weiss temperature is much rougher than an ordering temperature, and can have the wrong sign where couplings compete.", "A coupling's neighbours are the number of such pairs that an atom of its first site has, on average.", "The values leave out spin–orbit coupling.", "The remaining notes are on the crystal's structure and ground state.", "r²SCAN puts the magnetic metals Cr, Fe and Co too low in energy beside many of their compounds, so one that has been made can seem unstable, most of all where that element is among its competing phases.", "r²SCAN can give a metal moments that are too large, or that the real one lacks, and can choose the wrong order."], "caution": "Some of these results are doubtful; see the notes after them.", "values": {"neel_temperature_K": null, "mean_field_temperature_K": null, "curie_weiss_temperature_K": 47, "model_keeps_the_order": false, "magnon_bandwidth_meV": null, "mean_spins_with_what_they_induce_μB": {"Co": 0.73}, "chief_couplings": [{"pair": "Co–Co", "distance_Å": 3.95, "neighbours": 2, "spins": "opposed", "J_meV": -19.8}, {"pair": "Co–Co", "distance_Å": 4.78, "neighbours": 4, "spins": "opposed", "J_meV": 3.8}, {"pair": "Co–Co", "distance_Å": 4.78, "neighbours": 4, "spins": "parallel", "J_meV": -0.4}, {"pair": "Co–Co", "distance_Å": 5.41, "neighbours": 2, "spins": "parallel", "J_meV": -3.3}, {"pair": "Co–Co", "distance_Å": 7.34, "neighbours": 8, "spins": "half opposed", "J_meV": 0.9}, {"pair": "Co–Co", "distance_Å": 7.87, "neighbours": 4, "spins": "parallel", "J_meV": 4.6}, {"pair": "Co–Co", "distance_Å": 7.89, "neighbours": 2, "spins": "parallel", "J_meV": 3.7}, {"pair": "Co–Co", "distance_Å": 8.7, "neighbours": 2, "spins": "opposed", "J_meV": -2.2}, {"pair": "Co–Co", "distance_Å": 8.7, "neighbours": 2, "spins": "opposed", "J_meV": -0.2}]}, "structure": {"cell": {"a": 5.411, "b": 6.812, "c": 3.945}, "sites": [["Co", "2a", 0, 0, 0], ["Rh", "2d", 0, 0.5, 0.5], ["Sb", "4g", 0.2588, 0.336, 0]], "relaxed_in": "r²SCAN", "starting_structure": "a calculated one from the Open Quantum Materials Database"}, "ground_state": {"method": "r²SCAN", "program": "dft", "energy_above_hull_meV_per_atom": 128, "magnetic_order": "antiferromagnetic"}, "notes_on_the_results": {"notes": ["In this calculation it is a metal.", "All of one atom's couplings add up to: Co +52.7 meV. In such a sum each counts as positive where it favours this order. The model fades them out between 12 and 24 Å, and each sum is of the faded ones, though the chief couplings are given whole. Pairs that the crystal's symmetry relates have different couplings in this order, which no Heisenberg model on a rigid lattice would give. The couplings are therefore averaged, and then add up to: Co +74.2 meV. In the model, parallel spins lie 31 meV per spin above this order, with the structure held.", "In the model this order is stable against every small turn, so no spiral, canting or other order lies lower. That is for the averaged couplings. With those that were calculated, a small turn lowers this order's energy markedly, so a canted state or another order may lie lower.", "In a classical Monte Carlo (UppASD) it orders at 199 K, against 287 K in mean field. Moments this small change their size as they turn, which the model leaves out, so the temperatures may be wrong by a factor of two or more. Couplings that oppose this order cancel 30% of those that favour it. The Monte Carlo's figure is sensitive to errors in that share.", "Magnons, by UppASD's linear spin-wave theory without anisotropy: their band is 270 meV wide, and the lowest branch's long waves travel at up to 94 km/s. Another branch, with little or no gap, reaches 130 km/s, by the same theory in our own scripts. The second is taken as the magnons' speed. The higher magnons would be broadened by the electrons' spin flips. The model holds these small moments at a fixed size, so its magnons may be far off.", "Since the couplings that were calculated leave this order far from stable, neither its ordering temperatures nor its magnons count as values.", "The response is on a k-mesh of 360 points, with a smearing of 0.1 eV.", "A metal's distant couplings converge slowly. In our test on 142 metals of up to 16 atoms, by the force theorem, a k-mesh 1.5 times as fine, with the couplings faded out by 36 Å, changed the mean-field temperature by a median 1%. It changed those stiffnesses and magnon speeds that we would give as values by a median 3%, and one in ten by over 14%, and it reversed the order's stability against small turns in 9 of the metals."]}, "run_times": {"this_property": ["r²SCAN single point (16 atoms, 48 k-points, spin-polarised, light settings): 29 s on 4 vCPUs (Intel Xeon).", "r²SCAN single point with exchange couplings (16 atoms, 360 k-points, spin-polarised): 22 min on 16 vCPUs (Intel Xeon).", "UppASD, classical Heisenberg Monte Carlo temperature scan with the model's ground state and spin waves (4 spins and 1,584 couplings per cell, supercells of some thousands of spins): 6.3 min on 2 vCPUs (AMD EPYC).", "Together these used 6.1 vCPU-hours."]}}